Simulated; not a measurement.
{"formula": "La2AuInTe5", "space_group": "Cmc2_1", "property": "electric field gradients and quadrupole couplings", "method": {"name": "r²SCAN+rVV10", "program": "dft", "known_error": "These runs use's own PAW data, which differ from the ground state's."}, "notes": ["The gradients are for atoms at rest. Vzz is the tensor's principal value of largest size. A coupling is the size of eQVzz/h, for the isotope's tabulated quadrupole moment Q (Stone, IAEA, INDC(NDS)-0833, 2021). A site's number counts its element's sites in the structure's order.", "Spin–orbit coupling is left out, which can move the gradients at and beside Au, In and Te. In our tests it moved some heavy elements' by next to nothing, and Bi's in Bi₂Se₃ by over half.", "The remaining notes are on the crystal's structure and ground state.", "Without spin–orbit coupling, a narrow gap in r²SCAN+rVV10 of a compound of Sb, Te, Hg or Tl can be too wide as well as too narrow.", "With spin–orbit coupling a gap in r²SCAN+rVV10 is usually too narrow, so it needn't be nearer the real one than the gap without."], "caution": "The crystal's structure or ground state is in some doubt; see the notes after the results.", "structure": {"cell": {"a": 4.493, "b": 19.534, "c": 13.108}, "sites": [["La", "4a", 0, 0.1186, 0], ["La", "4a", 0, 0.126, 0.379], ["Au", "4a", 0, 0.2608, 0.5666], ["In", "4a", 0, 0.4139, 0.2102], ["Te", "4a", 0, 0.0374, 0.6028], ["Te", "4a", 0, 0.3032, 0.3471], ["Te", "4a", 0, 0.3105, 0.0343], ["Te", "4a", 0, 0.3691, 0.6892], ["Te", "4a", 0, 0.4958, 0.3944]], "relaxed_in": "r²SCAN+rVV10", "starting_structure": "a calculated one from the Alexandria database"}, "values": {"sites": {"La1": {"Vzz_1e21_V_per_m2": 5.83, "asymmetry": 0.17, "isotope": "139La", "quadrupole_coupling_size_MHz": 29.0, "highest_NQR_line_MHz": 6.2}, "La2": {"Vzz_1e21_V_per_m2": 3.76, "asymmetry": 0.18, "isotope": "139La", "quadrupole_coupling_size_MHz": 18.7, "highest_NQR_line_MHz": 4.0}, "Au": {"Vzz_1e21_V_per_m2": 27.0, "asymmetry": 0.19, "Vzz_axis": "at 88° to its shortest bond (to Te)", "isotope": "197Au", "quadrupole_coupling_size_MHz": 357, "highest_NQR_line_MHz": 180}, "In": {"Vzz_1e21_V_per_m2": -4.23, "asymmetry": 0.54, "isotope": "115In", "quadrupole_coupling_size_MHz": 78.9, "highest_NQR_line_MHz": 12.8}, "Te1": {"Vzz_1e21_V_per_m2": -30.3, "asymmetry": 0.32}, "Te2": {"Vzz_1e21_V_per_m2": 36.1, "asymmetry": 0.22}, "Te3": {"Vzz_1e21_V_per_m2": -19.2, "asymmetry": 0.58}, "Te4": {"Vzz_1e21_V_per_m2": 25.9, "asymmetry": 0.15}, "Te5": {"Vzz_1e21_V_per_m2": 12.5, "asymmetry": 0.02}}}, "ground_state": {"method": "r²SCAN+rVV10", "program": "dft", "energy_above_hull_meV_per_atom": 61, "magnetic_order": "none"}, "notes_on_the_results": {"notes": ["By Löwdin's projections in the DFT code, Au's d orbitals hold 9.71 electrons, and dxy + dx²−y² − (dxz + dyz)/2 − dz² is −0.06, with z along the axis of Vzz. These counts move charge from anions to cations, so they compare only between sites with like neighbours, and to about 0.03 electron. A positive imbalance makes Vzz more positive, but uneven p orbitals, which aren't counted, often outweigh it.", "The gradient at Au is less sure than the known error says. Those of linear gold(I) were 11 to 38% too small, and those of square-planar gold(III) up to 1.9 mm/s off, most of all where the measured one is near zero.", "The remaining notes are on the crystal's structure and ground state.", "The ground state's band edges weren't searched for again with spin–orbit coupling, so its gap with that may be too wide."]}, "run_times": {"this_property": ["r²SCAN+rVV10 single point with electric field gradients (18 atoms, 80 k-points): 1.9 min on 4 vCPUs (Intel Xeon).", "r²SCAN+rVV10 single point (18 atoms, 80 k-points): 60 s on 16 vCPUs (AMD EPYC).", "Together these used 24 vCPU-minutes."]}}